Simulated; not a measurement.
{"formula": "Rb3TeO4F", "space_group": "P-43m", "property": "effective masses", "method": {"name": "r²SCAN without spin–orbit coupling or phonons, as the bare bands' conductivity masses, averaged over each edge's carriers at 300 K", "program": "The DFT code and BoltzTraP2 26.3.1", "known_error": "We have no test on bands as narrow as its holes', whose masses depend strongly on the functional, and whose real carriers often hop as small polarons, while in our tests the electrons' masses of 12 semiconductors were 8% off HSE06's."}, "notes": ["The distance to the next band is the least at one k-point, among the states within 0.1 eV of the edge.", "The remaining notes are on the crystal's structure and ground state.", "The gap in r²SCAN is typically 20 to 30% too narrow, by our tests."], "structure": {"cell": {"a": 5.896}, "sites": [["Rb", "3c", 0, 0.5, 0.5], ["Te", "1a", 0, 0, 0], ["O", "4e", 0.1783, 0.1783, 0.1783], ["F", "1b", 0.5, 0.5, 0.5]], "relaxed_in": "r²SCAN", "starting_structure": "a calculated one, made by putting other elements into a structure from the Materials Project or the Crystallography Open Database and relaxing it with the learned potential PET-OMat"}, "values": {"electron_mass_mₑ": 0.75, "electron_density_of_states_mass_mₑ": 0.73, "effective_density_of_conduction_states_at_300_K_per_cm3": 1.6e+19, "conduction_bottom_at": "Γ", "distance_to_the_next_conduction_band_eV": 3.38, "hole_mass_mₑ": 5.8, "hole_density_of_states_mass_mₑ": 26, "effective_density_of_valence_states_at_300_K_per_cm3": 3.3e+21, "valence_top_at": "Γ", "distance_to_the_next_valence_band_eV": 0.0}, "ground_state": {"method": "r²SCAN", "program": "dft", "energy_above_hull_meV_per_atom": 18, "magnetic_order": "none"}, "notes_on_the_results": {"notes": ["Three bands meet at the valence top, to within 5 meV."]}, "run_times": {"this_property": ["r²SCAN single point with band energies, 3 runs (9 atoms, 54 k-points): from 8 s (bands at 1 k-point) to 26 s (bands at 90 k-points) on 4 vCPUs (Intel Xeon), summing to 45 s.", "r²SCAN single point with band energies, 3 runs (9 atoms, 54 k-points): from 7 s to 27 s (both of those: bands at 320 k-points) on 16 vCPUs, summing to 43 s.", "BoltzTraP2, band interpolation and Boltzmann transport (9 atoms, 7 bands, 285 irreducible k-points): 5 s on 4 vCPUs (AMD EPYC).", "Together these used 15 vCPU-minutes."]}}